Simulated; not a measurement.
{"series": "Ions by the loss of I from CH2IX, in the gas", "what_changes": "the ligand X", "about": "These values are gathered from the members' own records, and the series may have further members that aren't given here. A pair of members is compared in the methods that have both. The methods disagree on it if two put it in opposite orders, each by more than any stated margin, and it's otherwise too close to tell if one is within that margin. Signs are counted likewise. A percentage is null where the mean size is within the margin. Agreement between methods doesn't show that they're right.", "quantities": [{"quantity": "the threshold at 0 K of dissociative attachment, with the electron on what is lost, in eV", "methods_and_checks": ["A threshold is the least energy that an electron has to bring for the parts at rest, with no barrier or resonance calculated, and a negative one means that the step gives out energy. Single points in PySCF, in a triple-zeta basis with diffuse functions (quadruple zeta for CCSD(T)), on ωB97X-D3(BJ) structures, with a shared spin–orbit shift and, unless the value is vertical, zero-point energy. A member may never have been made. Each ion has the lowest form that any start reached. Other isomers weren't searched for, and may lie lower. Thresholds of attachment aren't checked against measurements."], "members": [{"member": "e⁻ + CH2FI → CH2F + I⁻ (X = F)", "ωB97M-V": -0.72, "PBE0-D3(BJ)": -0.72, "r²SCAN-D4": -0.85, "B2GP-PLYP-D3(BJ)": -0.74, "CCSD(T)": -0.72}, {"member": "e⁻ + CH2ClI → CH2Cl + I⁻ (X = Cl)", "ωB97M-V": -0.9, "PBE0-D3(BJ)": -0.91, "r²SCAN-D4": -1.07, "B2GP-PLYP-D3(BJ)": -0.88, "CCSD(T)": -0.88}, {"member": "e⁻ + CH2BrI → CH2Br + I⁻ (X = Br)", "ωB97M-V": -0.85, "PBE0-D3(BJ)": -0.85, "r²SCAN-D4": -1.03, "B2GP-PLYP-D3(BJ)": -0.81, "CCSD(T)": -0.84}], "agreement": {"margin": 0.05, "all methods": {"on_each_member's_sign": {"agree": 3, "disagree": 0}, "on_each_pair's_order": {"agree": 2, "disagree": 0, "too_close_to_tell": 1}}, "PBE0-D3(BJ) against ωB97M-V": {"on_each_member's_sign": {"agree": 3, "disagree": 0}, "on_each_pair's_order": {"agree": 2, "disagree": 0, "too_close_to_tell": 1}, "mean_difference": -0.00333, "mean_absolute_difference_as_percent_of_the_mean_size": 0.4, "mean_absolute_difference_in_changes_between_members_as_percent_of_their_mean_size": 5.6}, "r²SCAN-D4 against ωB97M-V": {"on_each_member's_sign": {"agree": 3, "disagree": 0}, "on_each_pair's_order": {"agree": 2, "disagree": 0, "too_close_to_tell": 1}, "mean_difference": -0.16, "mean_absolute_difference_as_percent_of_the_mean_size": 19.4, "mean_absolute_difference_in_changes_between_members_as_percent_of_their_mean_size": 27.8}, "B2GP-PLYP-D3(BJ) against ωB97M-V": {"on_each_member's_sign": {"agree": 3, "disagree": 0}, "on_each_pair's_order": {"agree": 2, "disagree": 0, "too_close_to_tell": 1}, "mean_difference": 0.0133, "mean_absolute_difference_as_percent_of_the_mean_size": 3.2, "mean_absolute_difference_in_changes_between_members_as_percent_of_their_mean_size": 33.3}, "CCSD(T) against ωB97M-V": {"on_each_member's_sign": {"agree": 3, "disagree": 0}, "on_each_pair's_order": {"agree": 2, "disagree": 0, "too_close_to_tell": 1}, "mean_difference": 0.01, "mean_absolute_difference_as_percent_of_the_mean_size": 1.2, "mean_absolute_difference_in_changes_between_members_as_percent_of_their_mean_size": 11.1}}}, {"quantity": "the threshold at 0 K of dissociative ionisation, in eV", "methods_and_checks": ["A threshold is the least energy that an electron has to bring for the parts at rest, with no barrier or resonance calculated, and a negative one means that the step gives out energy. Single points in PySCF, in a triple-zeta basis with diffuse functions (quadruple zeta for CCSD(T)), on ωB97X-D3(BJ) structures, with a shared spin–orbit shift and, unless the value is vertical, zero-point energy. A member may never have been made. Each ion has the lowest form that any start reached. Other isomers weren't searched for, and may lie lower. The check that follows covers only the members that are marked as within it. On 16 measured thresholds of dissociative ionisation (of halomethanes, three hydrides and three carbonyls), ωB97M-V is off by a mean of 0.25 eV (2.1%), which passes the limit of 3% that was set beforehand, as do its trends."], "members": [{"member": "e⁻ + CH2FI → CH2F⁺ + I + 2 e⁻ (X = F)", "note": "It's within the check.", "ωB97M-V": 11.15, "PBE0-D3(BJ)": 11.41, "r²SCAN-D4": 11.41, "B2GP-PLYP-D3(BJ)": 11.19, "CCSD(T)": 11.21}, {"member": "e⁻ + CH2ClI → CH2Cl⁺ + I + 2 e⁻ (X = Cl)", "note": "It's within the check.", "ωB97M-V": 10.69, "PBE0-D3(BJ)": 10.92, "r²SCAN-D4": 10.87, "B2GP-PLYP-D3(BJ)": 10.75, "CCSD(T)": 10.76}, {"member": "e⁻ + CH2BrI → CH2Br⁺ + I + 2 e⁻ (X = Br)", "note": "It's within the check.", "ωB97M-V": 10.64, "PBE0-D3(BJ)": 10.83, "r²SCAN-D4": 10.77, "B2GP-PLYP-D3(BJ)": 10.67, "CCSD(T)": 10.66}], "agreement": {"margin": 0.05, "all methods": {"on_each_member's_sign": {"agree": 3, "disagree": 0}, "on_each_pair's_order": {"agree": 2, "disagree": 0, "too_close_to_tell": 1}}, "PBE0-D3(BJ) against ωB97M-V": {"on_each_member's_sign": {"agree": 3, "disagree": 0}, "on_each_pair's_order": {"agree": 2, "disagree": 0, "too_close_to_tell": 1}, "mean_difference": 0.227, "mean_absolute_difference_as_percent_of_the_mean_size": 2.1, "mean_absolute_difference_in_changes_between_members_as_percent_of_their_mean_size": 13.7}, "r²SCAN-D4 against ωB97M-V": {"on_each_member's_sign": {"agree": 3, "disagree": 0}, "on_each_pair's_order": {"agree": 2, "disagree": 0, "too_close_to_tell": 1}, "mean_difference": 0.19, "mean_absolute_difference_as_percent_of_the_mean_size": 1.8, "mean_absolute_difference_in_changes_between_members_as_percent_of_their_mean_size": 25.5}, "B2GP-PLYP-D3(BJ) against ωB97M-V": {"on_each_member's_sign": {"agree": 3, "disagree": 0}, "on_each_pair's_order": {"agree": 2, "disagree": 0, "too_close_to_tell": 1}, "mean_difference": 0.0433, "mean_absolute_difference_as_percent_of_the_mean_size": 0.4, "mean_absolute_difference_in_changes_between_members_as_percent_of_their_mean_size": 5.9}, "CCSD(T) against ωB97M-V": {"on_each_member's_sign": {"agree": 3, "disagree": 0}, "on_each_pair's_order": {"agree": 2, "disagree": 0, "too_close_to_tell": 1}, "mean_difference": 0.05, "mean_absolute_difference_as_percent_of_the_mean_size": 0.5, "mean_absolute_difference_in_changes_between_members_as_percent_of_their_mean_size": 9.8}}}, {"quantity": "the threshold at 0 K of dissociative attachment, with the electron on what remains, in eV", "methods_and_checks": ["A threshold is the least energy that an electron has to bring for the parts at rest, with no barrier or resonance calculated, and a negative one means that the step gives out energy. Single points in PySCF, in a triple-zeta basis with diffuse functions (quadruple zeta for CCSD(T)), on ωB97X-D3(BJ) structures, with a shared spin–orbit shift and, unless the value is vertical, zero-point energy. A member may never have been made. Each ion has the lowest form that any start reached. Other isomers weren't searched for, and may lie lower. Thresholds of attachment aren't checked against measurements."], "members": [{"member": "e⁻ + CH2FI → CH2F⁻ + I (X = F)", "ωB97M-V": 1.98, "PBE0-D3(BJ)": 2.23, "r²SCAN-D4": 2.16, "B2GP-PLYP-D3(BJ)": 2.08, "CCSD(T)": 2.03}, {"member": "e⁻ + CH2ClI → CH2Cl⁻ + I (X = Cl)", "ωB97M-V": 1.36, "PBE0-D3(BJ)": 1.59, "r²SCAN-D4": 1.48, "B2GP-PLYP-D3(BJ)": 1.48, "CCSD(T)": 1.4}, {"member": "e⁻ + CH2BrI → CH2Br⁻ + I (X = Br)", "ωB97M-V": 1.18, "PBE0-D3(BJ)": 1.39, "r²SCAN-D4": 1.28, "B2GP-PLYP-D3(BJ)": 1.3, "CCSD(T)": 1.2}], "agreement": {"margin": 0.05, "all methods": {"on_each_member's_sign": {"agree": 3, "disagree": 0}, "on_each_pair's_order": {"agree": 3, "disagree": 0}}, "PBE0-D3(BJ) against ωB97M-V": {"on_each_member's_sign": {"agree": 3, "disagree": 0}, "on_each_pair's_order": {"agree": 3, "disagree": 0}, "mean_difference": 0.23, "mean_absolute_difference_as_percent_of_the_mean_size": 15.3, "mean_absolute_difference_in_changes_between_members_as_percent_of_their_mean_size": 5.0}, "r²SCAN-D4 against ωB97M-V": {"on_each_member's_sign": {"agree": 3, "disagree": 0}, "on_each_pair's_order": {"agree": 3, "disagree": 0}, "mean_difference": 0.133, "mean_absolute_difference_as_percent_of_the_mean_size": 8.8, "mean_absolute_difference_in_changes_between_members_as_percent_of_their_mean_size": 10.0}, "B2GP-PLYP-D3(BJ) against ωB97M-V": {"on_each_member's_sign": {"agree": 3, "disagree": 0}, "on_each_pair's_order": {"agree": 3, "disagree": 0}, "mean_difference": 0.113, "mean_absolute_difference_as_percent_of_the_mean_size": 7.5, "mean_absolute_difference_in_changes_between_members_as_percent_of_their_mean_size": 2.5}, "CCSD(T) against ωB97M-V": {"on_each_member's_sign": {"agree": 3, "disagree": 0}, "on_each_pair's_order": {"agree": 3, "disagree": 0}, "mean_difference": 0.0367, "mean_absolute_difference_as_percent_of_the_mean_size": 2.4, "mean_absolute_difference_in_changes_between_members_as_percent_of_their_mean_size": 3.7}}}]}